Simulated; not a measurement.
{"formula": "C8H5Cl2NO2S4", "space_group": "P-1", "property": "effective masses", "method": {"name": "r²SCAN+rVV10 without spin–orbit coupling or phonons, as the bare bands' conductivity masses, averaged over each edge's carriers at 300 K", "program": "The DFT code and BoltzTraP2 26.3.1"}, "notes": ["A carrier's mass is the harmonic mean over directions.", "The distance to the next band is the least at one k-point, among the states within 0.1 eV of the edge.", "Values are capped at 50 mₑ. A heavier mass is only rough, and the interpolation's noise can make it far too light.", "Coordinates of k are in the reciprocal axes of the conventional cell.", "The remaining notes are on the crystal's structure and ground state.", "In a crystal of molecules, the gap in r²SCAN+rVV10 was typically 35 to 45% narrower than by G₀W₀ in our tests."], "structure": {"cell": {"a": 7.634, "b": 8.015, "c": 10.053, "alpha": 85.49, "beta": 88.16, "gamma": 84.46}, "sites": [["C", "2i", 0.0414, 0.2245, 0.1993], ["C", "2i", 0.1437, 0.7494, 0.835], ["C", "2i", 0.1748, 0.7229, 0.9687], ["C", "2i", 0.2287, 0.6688, 0.5043], ["C", "2i", 0.2588, 0.6325, 0.637], ["C", "2i", 0.2882, 0.4566, 0.6821], ["C", "2i", 0.4097, 0.9976, 0.7957], ["C", "2i", 0.4327, 0.8309, 0.7339], ["H", "2i", 0.2983, 0.0761, 0.7519], ["H", "2i", 0.3865, 0.9841, 0.9034], ["H", "2i", 0.4783, 0.8498, 0.6301], ["H", "2i", 0.4723, 0.9367, 0.2231], ["H", "2i", 0.467, 0.2564, 0.2149], ["O", "2i", 0.1015, 0.1988, 0.3112], ["O", "2i", 0.3216, 0.3983, 0.7953], ["N", "2i", 0.2659, 0.7546, 0.7288], ["S", "2i", 0.002, 0.7272, 0.0834], ["S", "2i", 0.1881, 0.2394, 0.0582], ["S", "2i", 0.2213, 0.5085, 0.4012], ["S", "2i", 0.2647, 0.3202, 0.5512], ["Cl", "2i", 0.1922, 0.8667, 0.4315], ["Cl", "2i", 0.374, 0.6774, 0.0405]], "relaxed_in": "r²SCAN+rVV10", "starting_structure": "a measured one from the Crystallography Open Database"}, "values": {"electron_mass_mₑ": 8.6, "electron_masses_by_direction_mₑ": {"at 10° from [1−1−1]": 4.3, "at 13° from [1−11]": 9.3, "at 4° from [110]": "over 50"}, "electron_density_of_states_mass_mₑ": 8.9, "effective_density_of_conduction_states_at_300_K_per_cm3": 6.6e+20, "conduction_bottom_at": "zone-boundary point k = (0.5, 0.5, 0)", "distance_to_the_next_conduction_band_eV": 0.0, "hole_mass_mₑ": 3.6, "hole_masses_by_direction_mₑ": {"at 17° from c": 1.7, "at 2° from [110]": 7.1, "at 18° from [1−10]": 8.4}, "hole_density_of_states_mass_mₑ": 4.2, "effective_density_of_valence_states_at_300_K_per_cm3": 2.1e+20, "valence_top_at": "Γ", "distance_to_the_next_valence_band_eV": 0.19}, "ground_state": {"method": "r²SCAN+rVV10", "program": "dft", "energy_above_hull_meV_per_atom": 315, "magnetic_order": "none"}, "notes_on_the_results": {"notes": ["Electrons, whose edge lies at the zone-boundary point k = (0.5, 0.5, 0): 4.34 mₑ at 10° from [1−1−1], 9.29 at 13° from [1−11] and 87 at 4° from [110], with a harmonic mean of 8.58. Their density-of-states mass, with all bands and valleys, is 8.88 mₑ. At the edge's own wavevector, the next band lies 0.20 eV higher. Among the states within 0.1 eV of the edge, that vertical distance falls to zero.", "The remaining notes are on the crystal's structure and ground state.", "Its volume ends 6% smaller than in the measured structure from which it began. The calculation leaves out thermal and zero-point expansion."], "on_the_method": {"known_error": "We have no test on crystals of molecules or on bands as narrow as its electrons' and holes', whose masses depend strongly on the functional, and whose real carriers often hop as small polarons."}}, "run_times": {"this_property": ["r²SCAN+rVV10 single point with band energies, 5 runs (44 atoms, 18 k-points): from 23 s (bands at 46 k-points) to 83 s (bands at 320 k-points) on 16 vCPUs, summing to 4.5 min.", "BoltzTraP2, band interpolation and Boltzmann transport (44 atoms, 8 bands, 573 irreducible k-points): 4 s on 4 vCPUs (Intel Xeon).", "Together these used 73 vCPU-minutes."]}}